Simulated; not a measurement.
{"step": "SiH3F* → SiH2F* + H*", "face": "C54-TiSi₂(131)", "about": "Part of a network of reactions for the thermal atomic layer deposition of TiSi2 on itself. The slab was cut from the crystal at rev-vdW-DF2's lattice (a = 4.805, b = 8.267, c = 8.541 Å), and is 7.5 Å thick, with its lowest 50% of atoms held and Si and Ti outermost. In rev-vdW-DF2 its surface energy is 10% above that of the lowest face that was tried, (111), at chemical potentials midway between those of the film's equilibria with its two neighbouring solids. In rev-vdW-DF2's tests of this slab with Cl, CO and an adatom, a finer k-mesh than the energies' moved an energy of adsorption by up to 0.01 eV (0.8%), a wider cell (where the site was the same) by 0.008 eV (0.5%), and more held layers by 0.01 eV (0.7%), where the percentages are of those energies' mean size. By rev-vdW-DF2's static energies this ending would take up more Si even at the film's Si-poor limit, so a lone fragment here binds to a face that would probably be partly covered. The film is taken to be this form of the crystal, though it may grow in another, or be amorphous.", "method": "Plane-wave PAW DFT in our DFT code. rev-vdW-DF2 made the structures and vibrations, from starts that learned potentials proposed, and r²SCAN+rVV10, optB88-vdW and RPBE are single points on those structures. optB88-vdW is close kin to rev-vdW-DF2, so their agreement shows little, and RPBE has no dispersion, so it binds large fragments too weakly. A star marks what is adsorbed. Each fragment is alone in its cell on a clean face, where a film that grows is crowded and rough. Energies are electronic, with no zero-point energy unless they say so. The slab is Ti24Si48, with its lowest 36 atoms held, in a cell of 1.11 nm² by 25 Å, with a dipole correction. Its k-mesh is 2×2 shifted for structures and 3×3 shifted for energies, which are extrapolated from a Gaussian smearing of 0.2 eV. Each energy had a search for lower electronic states. rev-vdW-DF2's also tested for a magnet, and the other methods have spin only where it found one. Wavenumbers are with the slab held still, so by the reduced mass the stretch of a bond to one of its atoms is too low, by up to about half where that atom is much the lighter. Reactants and products are each at their lowest found, and apart, from runs that aren't among those timed here. For a metal complex that any cycle doses, a whole silane, H2, O2, O3 and N2O, that is only among the forms in which it lands from the gas. Free molecules and solids were relaxed in rev-vdW-DF2 too, in cells and meshes of their own, and each method has one cutoff for them and the slab. Atoms count as bonded within 1.22 times the sum of their covalent radii plus 0.1 Å, and hollows of different stacking aren't told apart.", "search": "The learned potential PET-MAD began 18 scans and 40 guesses with the bonds half made, and refined the lowest, which it also tried at 24 other places. Another learned potential climbed from 32 copies of the lowest tops. DFT tried 4 of the lowest paths, and a lower one may exist. Moves between sites and conformers are taken to be faster than the step. One calculator jumped between all these structures, which is the likely cause of any warning on its trajectory's energy.", "known_errors": ["Against 15 barriers of small molecules on Ru, Rh, Ir and NiAl, derived from measurements (three are those of functionals that match molecular beams, one of them RPBE), the mean absolute error was 0.41 eV (46% of the mean size) in rev-vdW-DF2, 0.50 (55%) in r²SCAN+rVV10, 0.35 (39%) in optB88-vdW and 0.16 (18%) in RPBE. On average rev-vdW-DF2 put the 7 from the gas 0.56 eV (77%) too low, the 5 splittings on the surface 0.29 eV (31%) too low and the 3 recombinations 0.28 eV (22%) too high. In rev-vdW-DF2, 29 differences between them of over 0.2 eV (0.87 on average) were 58% off, and 86% had the right sign. So rev-vdW-DF2 missed our pass mark (0.2 eV and 25%, with differences under 50% off and 85% right in sign). RPBE met it. Trends between faces are barely tested. No measured case had a halogen, a precursor or a large ligand, or was on Mo or a silicide.", "A random 162 steps were searched again on PET-MAD alone, about three times as hard and from another seed. In rev-vdW-DF2 its top was over 0.1 eV lower (about 14% of a typical barrier) in 24, and that much higher in 11. Only 10 of the lower ones were converged saddles that lead to the products, and those were at most 0.5 eV lower.", "As a test of the program alone, VASP made r²SCAN+rVV10 single points on the same structures for 1099 steps of smaller fragments without spin. Its barriers differed from our DFT code's by a mean 0.004 eV (0.6% of their mean size), and by at most 0.03."], "outcome": "The top is a saddle that was converged on DFT's forces, with a negative curvature along its mode. DFT relaxations from its two sides gave the structures before and after it. Those could stop at 0.05 eV/Å, so either may be a shelf and no true minimum.", "top_above_the_reactants_eV": {"rev-vdW-DF2": 0.1, "r²SCAN+rVV10": 0.12, "optB88-vdW": 0.12, "RPBE": 0.1, "range": "0.02 eV, 18% of their mean size (0.02 eV without RPBE)"}, "top_above_the_free_molecule_eV": {"rev-vdW-DF2": -1.2, "r²SCAN+rVV10": -1.29, "optB88-vdW": -1.09, "RPBE": -0.53, "range": "0.76 eV, 74% of their mean size (0.20 eV without RPBE)", "signs": "agree"}, "reaction_energy_eV": {"rev-vdW-DF2": -0.52, "r²SCAN+rVV10": -0.6, "optB88-vdW": -0.46, "RPBE": -0.52, "range": "0.14 eV, 27% of their mean size (0.14 eV without RPBE)", "signs": "agree"}, "rates": {"about": "By transition-state theory, at kT/h over the highest in free energy of the top and the two sides, with no tunnelling, diffusion or count of equivalent paths. Where two fragments meet, a constant is per site, and is to be multiplied by both coverages. The adsorbate's atoms vibrate harmonically on a rigid slab, with imaginary modes and those under 50 cm⁻¹ raised to that, which understates the entropy of what is loosely bound.", "°C": [200, 300, 400], "forward": {"rev-vdW-DF2_zero_point_change_to_the_top_eV": -0.08, "rev-vdW-DF2_prefactor_over_the_top_at_300_°C_per_s": "9.8e+12", "log10_rate_constant_per_s": {"rev-vdW-DF2": [12.7, 12.8, 12.9], "r²SCAN+rVV10": [12.5, 12.6, 12.7], "optB88-vdW": [12.5, 12.6, 12.7], "RPBE": [12.7, 12.8, 12.9], "range": [0.2, 0.2, 0.2], "range_without_RPBE": [0.2, 0.2, 0.2]}}, "backward": {"rev-vdW-DF2_zero_point_change_to_the_top_eV": -0.02, "rev-vdW-DF2_prefactor_over_the_top_at_300_°C_per_s": "2.6e+13", "log10_rate_constant_per_s": {"rev-vdW-DF2": [6.9, 8.1, 8.9], "r²SCAN+rVV10": [5.9, 7.3, 8.2], "optB88-vdW": [7.3, 8.4, 9.2], "RPBE": [6.9, 8.1, 8.9], "range": [1.4, 1.1, 1.0], "range_without_RPBE": [1.4, 1.1, 1.0]}}, "from_the_gas": {"about": "Of an ideal gas that is trapped at every collision, and then either leaves or takes this step, on 15 sites a nm².", "collisions_per_site_and_s_at_10_Pa": [11000.0, 10000.0, 9600.0], "log10_chance_per_collision": {"rev-vdW-DF2": [0.0, 0.0, 0.0], "r²SCAN+rVV10": [0.0, 0.0, 0.0], "optB88-vdW": [0.0, 0.0, 0.0], "RPBE": [0.0, 0.0, -0.1], "range": [0.0, 0.0, 0.1], "range_without_RPBE": [0.0, 0.0, 0.0]}}}, "in_rev-vdW-DF2": {"apart": {"SiH3F*": "Si to 1 Si and 2 Ti; H to 1 Ti (×2)", "SiH2F*": "Si to 3 Si and 2 Ti; H to 1 Ti (×2)", "H*": "H to 2 Ti"}, "along_the_path": {"before": {"eV_against_the_top_on_the_structures_mesh": -0.11, "parting_Si2–H4_Å": 1.65, "bonded": "Si to 1 Si and 2 Ti; H to 1 Ti (×2)"}, "top": {"eV_against_the_top_on_the_structures_mesh": 0.0, "parting_Si2–H4_Å": 2.05, "bonded": "Si to 1 Si and 2 Ti; H to 1 Ti (×2)"}, "after": {"eV_against_the_top_on_the_structures_mesh": -0.05, "parting_Si2–H4_Å": 2.6, "bonded": "Si to 2 Ti; H to 1 Si and 1 Ti; H to 1 Ti"}}, "at_the_top": {"bonds_to_the_slab_Å": {"Si2–Ti(s)": [2.56, 2.76], "Si2–Si(s)": [2.91], "H4–Ti(s)": [1.84], "H5–Ti(s)": [1.92]}, "own_bonds_Å": {"F1–Si2": 1.64, "Si2–H3": 1.49, "Si2–H5": 1.62}, "bader_charge_e": -0.8, "bader_charges_e": {"F1": -0.88, "Si2": 1.79, "H3": -0.65, "H4": -0.4, "H5": -0.66}, "work_function_eV": {"clean": 4.38, "with_it": 4.79}, "d_band_centre_of_the_bonded_atoms_when_clean_eV": 1.09, "largest_move_of_a_slab_atom_Å": 0.26, "wavenumbers_cm-1": "549i 65 100 168 225 295 500 575 727 754 806 1247 1370 1529 2132", "structure_Å": "F1 0.00 0.00 2.61; Si2 1.32 0.53 1.79; H3 2.39 0.53 2.82; H4 1.83 -1.29 1.01; H5 1.00 2.12 1.85; Ti(s) 1.67 -0.37 -0.58; Ti(s) 0.79 2.56 -0.01; Si(s) 3.36 1.44 -0.08"}}, "run_times": ["a search for a fragment's poses with the learned potential PET-MAD (77 atoms): 316 s on 16 vCPUs (AMD EPYC).", "a search for a step's saddles with the learned potential PET-MAD (77 atoms): 769 s on 16 vCPUs (Intel Xeon).", "rev-vdW-DF2 search for a saddle and its ends in our DFT code, with the learned potential PET-MAD choosing the steps, 2 runs (77 atoms): 225 to 1,914 s each on 16 vCPUs (AMD EPYC, Intel Xeon).", "rev-vdW-DF2 relaxation of a slab in our DFT code (72 atoms): 31 s on 16 vCPUs (AMD EPYC).", "rev-vdW-DF2 single point on a slab in our DFT code, with a search for lower electronic states, 3 runs (72 to 77 atoms): 14 to 344 s each on 16 vCPUs (AMD EPYC).", "r²SCAN+rVV10 single point on a slab in our DFT code, with a search for lower electronic states, 2 runs (72 to 77 atoms): 104 to 369 s each on 16 vCPUs (AMD EPYC, Intel Xeon).", "optB88-vdW single point on a slab in our DFT code, with a search for lower electronic states, 2 runs (72 to 77 atoms): 31 to 47 s each on 16 vCPUs (AMD EPYC).", "RPBE single point on a slab in our DFT code, with a search for lower electronic states, 2 runs (72 to 77 atoms): 36 to 40 s each on 16 vCPUs (AMD EPYC, Intel Xeon).", "searches for saddles and their ends with a learned potential, and not DFT (77 atoms): 18 s on one shared H100.", "rev-vdW-DF2 force constants of an adsorbate by finite differences in our DFT code (77 atoms): 437 s on 16 vCPUs (AMD EPYC)."]}